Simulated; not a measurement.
{"formula": "Hf3Cr2Ga6", "space_group": "Pmmn", "property": "altermagnetism and spin splitting", "method": {"name": "r²SCAN", "program": "The DFT code and BoltzTraP2 26.3.1", "known_error": "Its classing of a given order agreed with a second analysis for all 137 antiferromagnets in our tests, and r²SCAN overstated the largest splitting by 40% in the one metal that we set against photoemission (Yang et al., arXiv:2405.12575)."}, "notes": ["A mean splitting is over a k-mesh with points where symmetry allows no splitting, which in our tests made it typically 5% too low, and can hide most of a small one.", "The remaining notes are on the crystal's structure and ground state.", "r²SCAN can give a metal moments that are too large, or that the real one lacks, and can choose the wrong order."], "values": {"is_altermagnet": true, "largest_spin_moment_within_a_sphere_μB": 2.97, "wave_type": "d", "mean_splitting_in_the_top_1_eV_of_filled_states_eV": 0.059, "mean_splitting_in_the_bottom_1_eV_of_empty_states_eV": 0.05, "largest_splitting_in_those_filled_states_eV": 0.273, "largest_spin_polarisation_of_a_current_percent": 10, "is_clearly_below_other_sorts_of_order": null, "best_other_order_less_best_altermagnet_meV_per_magnetic_atom": 29}, "structure": {"origin_choice": 2, "cell": {"a": 5.373, "b": 8.762, "c": 7.786}, "sites": [["Hf", "2a", 0.25, 0.25, 0.2341], ["Hf", "4e", 0.25, 0.5319, 0.6417], ["Cr", "4c", 0, 0, 0], ["Ga", "2a", 0.25, 0.25, 0.8726], ["Ga", "2b", 0.25, 0.75, 0.9167], ["Ga", "4e", 0.25, 0.558, 0.2728], ["Ga", "4f", 0.0092, 0.25, 0.551]], "relaxed_in": "r²SCAN", "starting_structure": "a calculated one from the Materials Project"}, "ground_state": {"method": "r²SCAN", "program": "dft", "energy_above_hull_meV_per_atom": 0, "magnetic_order": "antiferromagnetic"}, "notes_on_the_results": {"notes": ["In the calculated order, spins are opposed in all of the Cr–Cr pairs at 2.69 Å. The real crystal's pattern can be another.", "It is an altermagnet, of d-wave type. No translation or inversion takes one spin's atoms to the other's, but a twofold rotation does. So the two spins' bands are split, with a sign that changes across two surfaces through Γ. Of the orders that were searched, the best that isn't an altermagnet lies 29 meV per Cr higher. That compares the best order of each sort on the structure and k-points of the search's rougher runs, and so leaves out what each gains by relaxing. The two oppose about the same shares of the near pairs of spins, so a list of orders by those shares may show them as one. An order that alternates from cell to cell is no altermagnet. For each of the 7 distinct ways to double the cell, the one that is most like this order was also run, with no atom moved from this order's own relaxed structure. The lowest of those, which alternates across the (001) planes, lies 30 meV per Cr higher. The energy that is given for the best other order counts the lowest of the doubled cells too.", "The splittings leave out spin–orbit coupling, and are between each band and the same band of the other spin at its k-point. The largest splitting found in the top 1 eV of the filled states is 0.27 eV, between −0.65 and −0.38 eV from the Fermi level, at a point near k = (0.17, 0.3, 0.25). Bands are paired in order of energy, which understates a splitting where they cross. By BoltzTraP2, at 300 K and with one relaxation time for both spins, a current is polarised by up to 10%, one way roughly along [3 0 2] and the other way roughly along [3 0 −2]. Here k is in the reciprocal axes of the conventional cell."]}, "run_times": {"this_property": ["BoltzTraP2, band interpolation and Boltzmann transport for one spin (22 atoms, 8 bands, 165 irreducible k-points): 2 s on 16 vCPUs (Intel Xeon).", "r²SCAN single point, 8 runs (spin-polarised): from 35 s (22 atoms, 128 k-points) to 2.5 min (44 atoms, 64 k-points) on 16 vCPUs (AMD EPYC), summing to 15 min.", "Together these used 4.1 vCPU-hours."]}}